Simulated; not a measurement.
{"formula": "C18H18N2O2", "space_group": "P-1", "property": "relaxed structure and formation energy", "method": {"name": "r²SCAN+rVV10", "program": "dft", "known_error": "On molecular and organic crystals with hydrogen in our tests, none with a Hubbard U, it put 14 formation energies 0.1 eV per atom below their measured enthalpies, and made volumes 5% too small, on average. Its competing phases and elements may have used any of our builds. Put on one zero, their energies agreed within 0.13 meV per atom in nine of ten, but about one magnetic run in fifty ended in another state."}, "notes": ["The hull is built from a list of measured and predicted phases of these elements, in the same method. Most of those were relaxed by a learned potential and then loosely by DFT, which in a few left the potential's cell as it was.", "The formation energy leaves out zero-point energy, which matters with so much hydrogen, and in our tests those of compounds rich in N–H bonds lay 0.06 to 0.19 eV per atom below their measured enthalpies.", "The cohesive energy is relative to free atoms, and not to free molecules.", "An organic compound can lie far above the hull and still keep, since its bonds change only over high barriers.", "The groups are judged by their atoms' distances, and leave out bonds to metals.", "A label such as C1 counts that element's sites, in the structure's order.", "The formation energy is relative to graphite, H₂ molecules, O₂ molecules and N₂ molecules.", "Our list of phases has no other structure of this formula, so none was compared.", "In a crystal of molecules, the gap in r²SCAN+rVV10 was typically 35 to 45% narrower than by G₀W₀ in our tests."], "structure": {"cell": {"a": 7.441, "b": 8.742, "c": 11.394, "alpha": 95.87, "beta": 92.17, "gamma": 101.37}, "sites": [["C", "2i", 0.0127, 0.0078, 0.3069], ["C", "2i", 0.0393, 0.8696, 0.2332], ["C", "2i", 0.0257, 0.7321, 0.5363], ["C", "2i", 0.077, 0.2713, 0.7839], ["C", "2i", 0.1479, 0.2373, 0.4434], ["C", "2i", 0.161, 0.3692, 0.0954], ["C", "2i", 0.1664, 0.1101, 0.3654], ["C", "2i", 0.161, 0.9577, 0.6732], ["C", "2i", 0.1796, 0.8292, 0.5952], ["C", "2i", 0.238, 0.2242, 0.0705], ["C", "2i", 0.2549, 0.3164, 0.7358], ["C", "2i", 0.2761, 0.5192, 0.0649], ["C", "2i", 0.3141, 0.4741, 0.7158], ["C", "2i", 0.3712, 0.2113, 0.7071], ["C", "2i", 0.4071, 0.583, 0.3621], ["C", "2i", 0.4041, 0.014, 0.8346], ["C", "2i", 0.4624, 0.7389, 0.3425], ["C", "2i", 0.4805, 0.5235, 0.6673], ["H", "2i", 0.0276, 0.3686, 0.83], ["H", "2i", 0.0398, 0.6334, 0.4741], ["H", "2i", 0.1317, 0.1184, 0.0676], ["H", "2i", 0.1742, 0.8777, 0.1976], ["H", "2i", 0.2293, 0.6222, 0.1034], ["H", "2i", 0.2009, 0.8176, 0.8473], ["H", "2i", 0.2261, 0.5564, 0.7391], ["H", "2i", 0.2681, 0.3122, 0.4899], ["H", "2i", 0.3108, 0.2262, 0.9892], ["H", "2i", 0.2699, 0.5176, 0.9685], ["H", "2i", 0.3016, 0.0852, 0.35], ["H", "2i", 0.2753, 0.5433, 0.3978], ["H", "2i", 0.316, 0.8068, 0.5817], ["H", "2i", 0.3412, 0.2229, 0.1414], ["H", "2i", 0.3745, 0.8223, 0.3621], ["H", "2i", 0.3762, 0.8669, 0.9575], ["H", "2i", 0.4199, 0.5279, 0.0933], ["H", "2i", 0.476, 0.3544, 0.3466], ["O", "2i", 0.0124, 0.3655, 0.1386], ["O", "2i", 0.4571, 0.8964, 0.1168], ["N", "2i", 0.3207, 0.0537, 0.7345], ["N", "2i", 0.3305, 0.8758, 0.8733]], "relaxed_in": "r²SCAN+rVV10", "before_relaxation": {"source": "a measured one from the Crystallography Open Database", "space_group": "P-1", "cell": {"a": 7.398, "b": 8.905, "c": 11.873, "alpha": 95.81, "beta": 93.4, "gamma": 101.36}, "sites": [["C", "2i", 0.0066, 0.0051, 0.3115], ["C", "2i", 0.0343, 0.8689, 0.2384], ["C", "2i", 0.0381, 0.7429, 0.5402], ["C", "2i", 0.0788, 0.2698, 0.7791], ["C", "2i", 0.1387, 0.23, 0.4443], ["C", "2i", 0.1498, 0.3588, 0.1012], ["C", "2i", 0.1593, 0.1057, 0.3701], ["C", "2i", 0.1704, 0.9648, 0.6748], ["C", "2i", 0.1908, 0.8383, 0.5989], ["C", "2i", 0.2151, 0.2119, 0.0767], ["C", "2i", 0.2591, 0.3178, 0.7333], ["C", "2i", 0.2655, 0.5014, 0.0648], ["C", "2i", 0.3144, 0.4717, 0.7124], ["C", "2i", 0.3785, 0.2176, 0.7085], ["C", "2i", 0.4064, 0.5814, 0.3612], ["C", "2i", 0.4076, 0.0286, 0.8383], ["C", "2i", 0.4574, 0.7332, 0.3403], ["C", "2i", 0.4802, 0.5213, 0.6651], ["H", "2i", 0.0378, 0.3466, 0.8267], ["H", "2i", 0.0531, 0.6581, 0.4888], ["H", "2i", 0.1156, 0.1247, 0.0864], ["H", "2i", 0.1441, 0.8809, 0.1996], ["H", "2i", 0.2113, 0.5906, 0.0876], ["H", "2i", 0.2371, 0.831, 0.835], ["H", "2i", 0.2376, 0.543, 0.7309], ["H", "2i", 0.244, 0.2965, 0.4844], ["H", "2i", 0.2502, 0.2025, 0.9983], ["H", "2i", 0.2692, 0.4889, 0.982], ["H", "2i", 0.2799, 0.0883, 0.3589], ["H", "2i", 0.2933, 0.5475, 0.3938], ["H", "2i", 0.3106, 0.8187, 0.5882], ["H", "2i", 0.3224, 0.2117, 0.1291], ["H", "2i", 0.3801, 0.804, 0.3593], ["H", "2i", 0.3796, 0.8651, 0.9372], ["H", "2i", 0.3914, 0.5176, 0.101], ["H", "2i", 0.4844, 0.3743, 0.3491], ["O", "2i", 0.008, 0.362, 0.1474], ["O", "2i", 0.4593, 0.8807, 0.111], ["N", "2i", 0.3308, 0.0601, 0.7349], ["N", "2i", 0.3327, 0.8924, 0.8743]]}}, "values": {"formation_energy_eV_per_atom": -0.138, "energy_above_hull_meV_per_atom": 163, "cohesive_energy_eV_per_atom": 5.04, "band_gap_eV": 3.11, "gap_is_direct": false, "least_direct_gap_eV": 3.17, "density_g_per_cm3": 1.35, "volume_Å3_per_atom": 9.02, "magnetic_order": "none", "covalent_groups_of_non_metals_per_formula_unit": {"C15H12N2O": 1, "C3H6O": 1}, "dimensions_of_bonding": 0, "is_polar": false, "nearest_neighbours_Å": {"H–N": 1.02, "C–H": 1.08, "C–O": 1.22, "C–C": 1.35, "C–N": 1.35}, "neighbours": {"C1 and C11": "3 C at 1.40 to 1.45 Å", "C2, C3, C4, C5, C7, C9, C13, C15, C17 and C18": "1 H at 1.08 to 1.09 Å and 2 C at 1.35 to 1.45 Å (C–C–C 120 to 128°)", "C6": "1 O at 1.22 Å and 2 C at 1.50 Å", "C8 and C14": "2 C at 1.39 to 1.41 Å and 1 N at 1.42 Å", "C10 and C12": "3 H at 1.09 to 1.10 Å and 1 C at 1.50 Å", "C16": "1 O at 1.24 Å and 2 N at 1.35 and 1.39 Å", "H1, H2, H3, H4, H5, H7, H8, H9, H10, H11, H12, H13, H14, H15, H17 and H18": "1 C at 1.08 to 1.10 Å", "H6": "1 N at 1.02 Å, facing 1 O at 2.04 Å (N–H···O 149°)", "H16": "1 N at 1.02 Å, facing 1 O at 1.87 Å (N–H···O 168°)", "O1 and O2": "1 C at 1.22 to 1.24 Å", "N1": "3 C (1 at 1.39 and 2 at 1.42 Å)", "N2": "2 H at 1.02 Å (117° apart) and 1 C at 1.35 Å"}, "lowest_mixture_of_other_formulas": [{"formula": "C", "share_of_atoms": 0.4}, {"formula": "NH3·H2O", "space_group": "Pbca", "share_of_atoms": 0.35, "formation_energy_eV_per_atom": -0.675}, {"formula": "CH4", "space_group": "I-43m", "share_of_atoms": 0.25, "formation_energy_eV_per_atom": -0.258, "structure_is_from": "the Materials Project"}], "energy_above_that_mixture_meV_per_atom": 163}, "measured": ["Measured at 100 K: a = 7.398 Å, b = 8.905 Å, c = 11.873 Å, α = 95.81°, β = 93.40° and γ = 101.36° (Crystal Growth & Design, 2003; COD 4500003). The relaxed volume is 5.1% smaller. In the measured cell, the relaxed fractional coordinates put every atom but H within 0.21 Å of its measured place, and every H within 0.48 Å. A measured place of H is often rough, above all where it was found with X-rays, which hardly see H and put it too near the atom that it is bonded to."], "notes_on_the_results": {"notes": ["DFT reaches this structure both by itself and after a learned potential has taken the relaxation's first steps. No distortion of lower symmetry was looked for, except any that an order of spins or orbitals brings, so the crystal may be unstable against one.", "Its volume ends 5% smaller than in the measured structure from which it began. The calculation leaves out thermal and zero-point expansion.", "The strongest bonds, judged by their lengths, form separate C₁₅H₁₂ON₂ and C₃H₆O groups, and the shortest contact between those is H–O at 1.87 Å. That joins two of one kind of part, and not parts of different kinds. Between atoms other than H it is O–N at 2.87 Å.", "No moments survive from a start with parallel spins.", "The band gap is indirect, from the zone-boundary point k = (0, 0, 0.5) to the zone-boundary point k = (0.5, −0.5, 0.5). The least direct gap lies at a point near k = (−0.48, 0.37, 0.37). Here k is in the reciprocal axes of the conventional cell."]}, "run_times": {"relaxation_and_ground_state": ["The learned potential PET-MAD, first guess at the structure, which DFT may not use (80 atoms): 79 s on 4 vCPUs (AMD EPYC).", "r²SCAN+rVV10 single point, 2 runs (80 atoms, 12 k-points, spin-polarised): 9 to 20 s each on 16 vCPUs.", "r²SCAN+rVV10 relaxation, 3 runs (80 atoms): from 42 s (60 k-points, 2 steps) to 82 s (12 k-points, 14 steps) on 16 vCPUs (Intel Xeon), summing to 3.4 min.", "r²SCAN+rVV10 single point with band energies, 3 runs (80 atoms, 12 k-points): from 16 s (bands at 30 k-points) to 47 s (bands at 69 k-points) on 16 vCPUs (Intel Xeon), summing to 1.7 min.", "Together these used 94 vCPU-minutes."]}}